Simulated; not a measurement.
{"formula": "ThOTe", "space_group": "P4/nmm", "property": "an insulator's quasiparticle gap, as photoemission measures it", "method": {"name": "G₀W₀, starting from the crystal as relaxed in r²SCAN", "program": "dft", "settings": {"start": "r²SCAN"}, "as_run": ["G₀W₀ from r²SCAN, by the DFT code, on the structure that r²SCAN relaxed in the DFT code, with the screening's full dependence on frequency and without spin–orbit coupling or phonons. G₀W₀'s gap includes the effect of the self-energy's off-diagonal terms."], "by_quantity": ["band gap, least direct gap: G₀W₀ from r²SCAN"], "in_general": "One step of many-body perturbation theory corrects a starting functional's band edges for screened exchange and correlation. Excitons, phonons and spin–orbit coupling, which usually lower absorption edges, are left out. Started from r²SCAN it averaged 0.1 eV above 24 simple solids' measured gaps, and started from HSE06 0.3, scattering by 0.2. Those tests extrapolated the basis, where this calculation takes the DFT code's correction for it, and their errors needn't hold where compact d or f levels form a band edge. None of these tests had the self-energy's off-diagonal terms. The DFT code calculates the quasiparticle levels. Our own scripts extrapolate them in k-points, apply the DFT code's correction for the incomplete basis and the effect of its off-diagonal terms, interpolate the corrections onto the crystal's denser bands, and for heavy atoms may estimate spin–orbit coupling from its effect in r²SCAN."}, "caution": "Some of these results are doubtful; see the notes after them.", "values": {"band_gap_by_G₀W₀_from_r²SCAN_in_eV": 1.8, "least_direct_gap_by_G₀W₀_from_r²SCAN_in_eV": 1.8, "excess_of_the_least_direct_gap_over_the_band_gap_by_G₀W₀_from_r²SCAN_in_eV": 0}, "structure": {"origin_choice": 2, "cell": {"a": 4.041, "c": 8.969}, "sites": [["Th", "2c", 0.25, 0.25, 0.1466], ["O", "2a", 0.75, 0.25, 0], ["Te", "2c", 0.25, 0.25, 0.6724]], "relaxed_in": "r²SCAN", "starting_structure": "a measured one from the Crystallography Open Database"}, "notes_on_the_results": {"notes": ["G₀W₀ from r²SCAN, by the DFT code, on the structure that r²SCAN relaxed in the DFT code, with the screening's full dependence on frequency and without spin–orbit coupling or phonons. G₀W₀'s gap includes the effect of the self-energy's off-diagonal terms.", "Band gap by G₀W₀: 1.80 eV, direct, at Γ. Other k-points, in another valley or along a flat band, lie so near an edge in energy that whether the gap is direct is too close to tell. Taken at face value, the conduction band is 0.05 eV higher at Z than at Γ.", "In r²SCAN, G₀W₀'s two edge states lie 1.10 eV apart. With bare exact exchange in place of r²SCAN's exchange and correlation they would lie 7.6 eV apart, so screening and the bands' mixing together take back 5.8 eV. The quasiparticles' weights Z are 0.78 at the top and 0.77 at the bottom.", "Convergence: 75 k-points, with the screening and the empty bands cut off at 100 eV, give an unconverged 1.89 eV between the two states that form the edges once the basis is corrected, but before the bands mix. Extrapolating the mesh, from 50 and 75 points, changes that by 0.00 eV. The DFT code's own correction for the incomplete basis, taken from two further runs on that finer mesh, one without it and one with it and with the program's own choice of bands and screening cutoff, changes it by −0.03 eV. The self-energy's off-diagonal terms, which let the bands mix, are from one more run on that mesh, with more bands, and change the gap by −0.07 eV. The numerical error is about ±0.25 eV, mostly from the basis. That error's share from the basis isn't measured for this crystal, but is taken as 40% of the correction, and at least 0.25 eV. That of the mixing is taken as 2% of the gap.", "r²SCAN can mix the empty f levels of Th with the d levels, which the off-diagonal terms can undo. The weights Z, the gaps between the same states and any remark on the bands' order are for the states before they mix. The compact f levels of Th converge very slowly with the basis in GW, so where they form a band edge, the gap rests on the DFT code's correction for that basis, and may be off by a few tenths of an eV. Spin–orbit coupling narrows r²SCAN's gap by 0.30 eV, and with its effect on each edge G₀W₀ would give about 1.49 eV.", "The self-energy's off-diagonal terms, which G₀W₀ usually leaves out, are included here. They change its band gap by −0.07 eV, and that figure may be off by an amount that isn't measured for this crystal. But for Th their effect is less sure, and may be overstated."], "on_the_method": {"caveats": ["r²SCAN can mix the empty f levels of Th with the d levels, which the off-diagonal terms can undo. The weights Z, the gaps between the same states and any remark on the bands' order are for the states before they mix. The compact f levels of Th converge very slowly with the basis in GW, so where they form a band edge, the gap rests on the DFT code's correction for that basis, and may be off by a few tenths of an eV.", "The self-energy's off-diagonal terms, which G₀W₀ usually leaves out, are included here. They change its band gap by −0.07 eV, and that figure may be off by an amount that isn't measured for this crystal. But for Th their effect is less sure, and may be overstated.", "The numerical error is about ±0.25 eV, mostly from the basis. That error's share from the basis isn't measured for this crystal, but is taken as 40% of the correction, and at least 0.25 eV. That of the mixing is taken as 2% of the gap."], "uncertainty_of_the_calculation": {"band gap": "0.25 eV"}}}, "run_times": {"this_calculation": ["G₀W₀@r²SCAN quasiparticle energies with their ground state, 2 runs (6 atoms, 366 bands, 100 eV screening cutoff): 45 s (75 k-points) and 61 s (50 k-points) on 4 vCPUs (AMD EPYC).", "G₀W₀@r²SCAN quasiparticle energies without the basis correction, with their ground state (6 atoms, 75 k-points, 366 bands, 100 eV screening cutoff): 36 s on 4 vCPUs (AMD EPYC).", "G₀W₀@r²SCAN quasiparticle energies with the basis correction, with their ground state (6 atoms, 75 k-points, 251 bands, 100 eV screening cutoff): 34 s on 4 vCPUs (AMD EPYC).", "G₀W₀@r²SCAN quasiparticle energies with the basis correction and off-diagonal terms, with their ground state (6 atoms, 75 k-points, 305 bands, 100 eV screening cutoff): 2.4 min on 16 vCPUs (Intel Xeon).", "r²SCAN single point with band energies (6 atoms, 64 k-points, bands at 16 k-points): 8 s on 4 vCPUs (AMD EPYC).", "r²SCAN+SOC single point with band energies (6 atoms, 64 k-points, with a search for the band edges over many further k-points): 6 s on 16 vCPUs (AMD EPYC).", "Together these used 51 vCPU-minutes."]}}